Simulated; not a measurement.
{"material": "amorphous Ge₁₉Si₈Te₆₆Se₇", "family": "selector and phase-change alloys", "design": {"base": "Te", "second": "Ge", "second_percent": 19, "third": "Se", "third_percent": 7, "fourth": "Si", "fourth_percent": 8}, "nominal_atomic_percent": {"Ge": 19.0, "Se": 7.0, "Si": 8.0, "Te": 66.0}, "method": "One cell of this glass, which learned potentials quenched from the melt and DFT then relaxed. One cell's values scatter about the glass's. The melts were cooled under a load, which was chosen to bring six trial glasses near their measured densities. So fast a quench leaves more disorder than a real glass has, and the composition may really crystallise or unmix. VASP then calculated the cells in r²SCAN+rVV10 at one k-point, without spin. A cell counts as relaxed if no force is over 0.15 eV/Å. A learned potential proposes how the ions follow a strain or a field, and directions in which it slides are pinned. That can leave one cell's modulus a fifth too high. The moduli are Voigt's averages, an upper bound. Neighbours are counted within 0.4 Å of the sum of their covalent radii but not across four-membered rings, and their means are over the atoms. The mean bond length averages each kind of bond's median. The formation energy is from the elements' crystals and molecules, whose runs had their own cutoff and k-meshes, with no correction. The electrons' responses are plain r²SCAN's. The spectrum is of independent electrons on a finer mesh, with the empty bands raised by HSE06's shift. Tauc's line is fitted where α is 100,000 to 400,000 per cm. The index is at 1550 nm, from that spectrum alone. The index leaves out the defects' absorption, below the Tauc gap or under 0.25 eV in r²SCAN. A nearly gapless cell's index can be a fifth from the others'.", "check_against_measurements": {"summary": "Against measurements on chalcogenide films and glasses, this method's mean error, and its root-mean-square error in a change, were: density 3% low and 4% (32 cases, and 1 with no value); Young's modulus 14% low and 20% (32 cases); index 7% high and 11% (18 cases); dielectric constant κ 4% high and 24% (8 cases, and 2 with no value); Tauc gap 22% low and 29% (27 cases). Over amorphous materials of all sorts, they were 1% high and 2% for 50 bond lengths, and 1% high and 13% for 53 coordination numbers. Between like materials the Tauc gap did no better than predicting no change. There were too few cases to judge dielectric constant κ. No formation energy or thermal conductivity was compared.", "properties": {"density": {"bar": "met", "least_change_taken_as_resolved": "10%"}, "Young's modulus": {"bar": "missed, with an error in a change of 20%, against a bar of 13% and 44% for predicting no change", "least_change_taken_as_resolved": "22%"}, "refractive index": {"bar": "missed, with an error in a change of 11%, against a bar of 3.5% and 22% for predicting no change", "least_change_taken_as_resolved": "13%"}, "mean bond length": {"bar": "missed, with an error in a change of 2.7% among films, against a bar of 2% and 22% for predicting no change", "least_change_taken_as_resolved": "4%"}, "mean coordination number": {"bar": "missed, with an error in a change of 13% (15% among films), against a bar of 10% and 69% for predicting no change", "least_change_taken_as_resolved": "17%"}}, "failed": {"Tauc gap, between like materials": "an error in a change of 29%, against a bar of 9% and 24% for predicting no change"}}, "atoms_in_the_cell": {"Ge": 19, "Se": 7, "Si": 8, "Te": 66}, "density_g_per_cm3": 5.053, "youngs_modulus_gpa": 18.759, "mean_coordination": 2.62, "mean_bond_length_angstrom": 2.63, "formation_energy_ev_per_atom": 0.024, "static_dielectric_constant": 21.42, "refractive_index": 3.893, "tauc_gap_ev": 0.606, "bulk_modulus_gpa": 15.149, "shear_modulus_gpa": 7.251, "electronic_dielectric_constant": 12.568, "hse06_gap_between_levels_at_gamma_ev": 0.754, "failures": [], "structure_from_the_learned_potential": {"cubic_cell_side_angstrom": 15.111, "positions_angstrom": {"Ge": [[10.266, 14.066, 5.655], [11.525, 2.744, 11.944], [7.18, 0.777, 5.485], [2.762, 5.249, 13.842], [9.598, 9.89, 0.003], [2.14, 10.437, 8.472], [12.925, 10.69, 8.001], [14.06, 6.597, 0.202], [11.919, 11.987, 11.517], [7.411, 13.562, 4.273], [3.742, 12.161, 2.776], [7.505, 12.972, 8.467], [1.384, 4.718, 7.007], [8.009, 8.061, 2.84], [5.132, 11.15, 10.8], [12.809, 3.636, 0.178], [14.71, 13.17, 14.202], [13.179, 10.085, 0.826], [14.459, 7.448, 8.25]], "Se": [[3.027, 3.527, 0.368], [1.248, 0.989, 10.363], [6.778, 4.204, 0.875], [10.232, 13.815, 11.968], [14.852, 4.512, 1.068], [2.493, 7.428, 14.826], [11.753, 9.869, 14.042]], "Si": [[8.562, 12.329, 12.254], [2.54, 1.672, 8.648], [4.176, 7.939, 3.387], [0.518, 7.342, 13.648], [7.521, 2.228, 1.773], [4.742, 0.885, 8.445], [5.149, 3.385, 14.6], [7.527, 8.627, 12.133]], "Te": [[5.76, 8.212, 1.441], [8.697, 11.97, 5.993], [12.849, 8.748, 9.808], [2.381, 6.133, 3.328], [10.859, 4.092, 8.761], [11.695, 5.305, 11.316], [9.095, 6.841, 8.525], [8.2, 3.081, 9.648], [11.766, 5.834, 14.285], [8.57, 7.668, 14.205], [0.484, 10.748, 15.055], [13.726, 0.184, 4.001], [12.337, 2.223, 5.723], [8.081, 11.932, 14.676], [7.335, 4.712, 7.507], [11.832, 9.572, 5.941], [2.709, 11.948, 10.515], [8.285, 2.752, 4.078], [14.988, 9.505, 12.517], [6.272, 10.241, 8.59], [4.111, 10.341, 6.736], [6.253, 11.595, 2.969], [0.169, 11.753, 7.4], [9.1, 2.757, 12.978], [9.494, 1.264, 0.293], [9.039, 0.57, 7.334], [10.589, 6.164, 4.846], [5.476, 6.738, 5.251], [0.332, 12.938, 3.233], [14.265, 4.86, 8.392], [1.461, 3.07, 5.021], [14.285, 8.152, 5.737], [14.289, 13.346, 11.679], [2.073, 7.047, 6.066], [6.39, 13.355, 11.43], [11.415, 12.57, 8.889], [5.17, 9.342, 12.64], [5.643, 0.563, 1.724], [0.74, 5.296, 12.205], [5.518, 1.894, 10.632], [5.056, 5.0, 12.683], [13.337, 1.793, 13.533], [12.793, 13.999, 6.319], [3.221, 4.131, 8.74], [12.495, 13.881, 0.276], [3.583, 12.652, 0.121], [1.771, 7.913, 9.184], [11.333, 2.828, 2.168], [12.535, 12.054, 2.369], [3.14, 0.785, 12.199], [0.912, 1.053, 6.83], [2.504, 9.899, 3.477], [7.374, 6.568, 10.687], [9.284, 5.813, 2.438], [7.679, 8.342, 5.4], [9.031, 10.22, 10.878], [1.713, 14.645, 14.905], [9.677, 14.251, 3.089], [5.079, 13.731, 7.496], [5.757, 0.959, 14.065], [9.709, 9.998, 2.584], [12.81, 4.503, 4.226], [2.759, 14.054, 4.194], [5.367, 2.422, 6.52], [11.966, 1.606, 9.669], [13.505, 8.006, 2.299]]}}, "structure_relaxed_by_dft": {"cubic_cell_side_angstrom": 15.149, "positions_angstrom": {"Ge": [[10.347, 14.083, 5.885], [11.602, 2.685, 11.886], [7.271, 0.826, 5.59], [2.752, 5.274, 13.808], [9.573, 9.813, 15.085], [2.157, 10.433, 8.531], [13.01, 10.738, 8.059], [14.061, 6.59, 0.127], [12.023, 11.979, 11.591], [7.526, 13.662, 4.408], [3.753, 12.21, 2.811], [7.494, 13.023, 8.518], [1.347, 4.763, 6.954], [7.993, 7.938, 2.777], [5.168, 11.246, 10.792], [12.823, 3.589, 0.253], [14.76, 13.228, 14.277], [13.136, 10.138, 0.782], [14.585, 7.432, 8.288]], "Se": [[3.013, 3.604, 0.363], [1.262, 1.059, 10.383], [6.735, 4.269, 1.052], [10.31, 13.758, 12.103], [14.874, 4.546, 1.072], [2.4, 7.488, 14.705], [11.734, 9.872, 14.007]], "Si": [[8.608, 12.302, 12.278], [2.519, 1.737, 8.632], [4.223, 7.917, 3.353], [0.42, 7.336, 13.559], [7.619, 2.283, 1.85], [4.716, 0.939, 8.441], [5.184, 3.468, 14.731], [7.541, 8.594, 12.021]], "Te": [[5.754, 8.153, 1.359], [8.747, 11.949, 6.079], [13.009, 8.769, 9.9], [2.3, 6.196, 3.31], [10.741, 4.022, 8.782], [11.707, 5.273, 11.271], [9.091, 6.779, 8.389], [8.27, 3.042, 9.868], [11.767, 5.738, 14.312], [8.585, 7.596, 14.079], [0.419, 10.773, 15.073], [13.725, 0.096, 4.083], [12.302, 2.352, 5.776], [8.008, 11.823, 14.663], [7.399, 4.718, 7.282], [11.854, 9.448, 6.141], [2.727, 11.99, 10.542], [8.239, 2.881, 4.198], [14.891, 9.542, 12.457], [6.288, 10.312, 8.551], [4.108, 10.402, 6.772], [6.281, 11.712, 3.144], [0.219, 11.784, 7.416], [9.091, 2.457, 12.553], [9.62, 1.461, 0.459], [9.033, 0.539, 7.552], [10.75, 6.265, 4.801], [5.515, 6.606, 5.179], [0.207, 12.914, 3.37], [14.26, 4.849, 8.373], [1.529, 3.112, 4.97], [14.436, 8.25, 5.795], [14.303, 13.486, 11.756], [2.112, 7.101, 6.037], [6.487, 13.448, 11.44], [11.494, 12.606, 8.994], [5.209, 9.405, 12.596], [5.755, 0.582, 1.72], [0.71, 5.251, 12.168], [5.344, 2.015, 10.662], [5.136, 5.109, 12.82], [13.348, 1.768, 13.612], [12.9, 14.068, 6.526], [3.163, 4.206, 8.731], [12.53, 13.935, 0.315], [3.59, 12.715, 0.164], [1.876, 7.897, 9.217], [11.428, 2.737, 2.284], [12.421, 12.052, 2.365], [3.179, 0.774, 12.183], [0.863, 1.156, 6.827], [2.561, 9.903, 3.389], [7.194, 6.67, 10.405], [9.365, 5.698, 2.451], [7.574, 8.381, 5.294], [9.045, 10.237, 10.811], [1.715, 14.671, 15.065], [9.838, 14.486, 3.361], [5.035, 13.774, 7.592], [5.825, 1.072, 14.111], [9.7, 9.891, 2.516], [13.002, 4.632, 4.425], [2.69, 14.024, 4.276], [5.388, 2.427, 6.487], [12.143, 1.605, 9.613], [13.545, 8.031, 2.21]]}}, "run_times": ["melt and quench on a learned NEP in LAMMPS, and an anneal on PET-MAD-S 1.6, 6 runs (100 atoms): 650 to 1,450 s each on 4 vCPUs (AMD EPYC, Intel Xeon).", "r²SCAN+rVV10 relaxation in VASP, 6 runs (100 atoms): 774 to 1,945 s each on 16 vCPUs (AMD EPYC, Intel Xeon).", "r²SCAN response to a field in VASP, with no result, 2 runs: 108 to 127 s each on 16 vCPUs (AMD EPYC).", "r²SCAN+rVV10 elastic constants in VASP, 6 runs (100 atoms): 774 to 2,147 s each on 16 vCPUs (AMD EPYC, Intel Xeon).", "HSE06 levels in VASP, 4 runs (100 atoms): 223 to 346 s each on 16 vCPUs (AMD EPYC).", "r²SCAN optical spectrum in VASP, 4 runs (100 atoms): 644 to 1,022 s each on 16 vCPUs (AMD EPYC, Intel Xeon).", "r²SCAN response to a field in VASP, 2 runs (100 atoms): 1,633 to 3,252 s each on 16 vCPUs (AMD EPYC, Intel Xeon).", "r²SCAN+rVV10 force constants in VASP, 2 runs (100 atoms): 645 to 669 s each on 16 vCPUs (AMD EPYC, Intel Xeon)."]}